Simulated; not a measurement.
{"series": "The resistance that guests add to the Σ19 (331)[1-10] symmetric tilt boundary of Al (fcc)", "what_changes": "the guest", "about": "These values are gathered from the members' own records, and the series may have further members that aren't given here. A pair of members is compared in the methods that have both. The methods disagree on it if two put it in opposite orders, each by more than any stated margin, and it's otherwise too close to tell if one is within that margin. Signs are counted likewise. A percentage is null where the mean size is within the margin. Agreement between methods doesn't show that they're right.", "quantities": [{"quantity": "the added specific resistance at 1.15 guests per nm², in fΩ m²", "methods_and_checks": ["Landauer transmission from plane-wave DFT, in r²SCAN, PBEsol and LAK (the meta-GGA of Lebeda, Aschebrock and Kümmel), across one flat, ordered boundary that r²SCAN relaxed from potentials' proposals. The resistance leaves out the perfect crystals' ballistic one. We found no usable measurement of what a known amount of an impurity adds to a boundary's resistance. On elemental metals' clean boundaries this method missed its lab check, as in earlier studies, since real polycrystals resisted up to several times as much. The guests are an ordered array, relaxed from the lowest site that a dilute search found."], "members": [{"member": "Cu", "note": "The clean boundary has 0.373 fΩ m² in r²SCAN. In r²SCAN and PBEsol and LAK this cell or the clean one lacks the second, refined self-consistent run, so their difference is less sure.", "r²SCAN": 0.022, "PBEsol": 0.02, "LAK": 0.022}, {"member": "Mg", "note": "The clean boundary has 0.373 fΩ m² in r²SCAN. In r²SCAN and PBEsol and LAK this cell or the clean one lacks the second, refined self-consistent run, so their difference is less sure.", "r²SCAN": 0.022, "PBEsol": 0.022, "LAK": 0.022}, {"member": "Si", "note": "The clean boundary has 0.373 fΩ m² in r²SCAN. In r²SCAN and PBEsol and LAK this cell or the clean one lacks the second, refined self-consistent run, so their difference is less sure.", "r²SCAN": 0.001, "PBEsol": -0.002, "LAK": 0.002}, {"member": "Ti", "note": "The clean boundary has 0.373 fΩ m² in r²SCAN. In r²SCAN and PBEsol and LAK this cell or the clean one lacks the second, refined self-consistent run, so their difference is less sure.", "r²SCAN": 0.096, "PBEsol": 0.09, "LAK": 0.098}], "agreement": {"margin": 0.011, "all methods": {"on_each_member's_sign": {"agree": 3, "disagree": 0, "too_close_to_tell": 1}, "on_each_pair's_order": {"agree": 5, "disagree": 0, "too_close_to_tell": 1}}, "PBEsol against r²SCAN": {"on_each_member's_sign": {"agree": 3, "disagree": 0, "too_close_to_tell": 1}, "on_each_pair's_order": {"agree": 5, "disagree": 0, "too_close_to_tell": 1}, "mean_difference": -0.00275, "mean_absolute_difference_as_percent_of_the_mean_size": 7.8, "mean_absolute_difference_in_changes_between_members_as_percent_of_their_mean_size": 6.7}, "LAK against r²SCAN": {"on_each_member's_sign": {"agree": 3, "disagree": 0, "too_close_to_tell": 1}, "on_each_pair's_order": {"agree": 5, "disagree": 0, "too_close_to_tell": 1}, "mean_difference": 0.00075, "mean_absolute_difference_as_percent_of_the_mean_size": 2.1, "mean_absolute_difference_in_changes_between_members_as_percent_of_their_mean_size": 2.5}}}, {"quantity": "the added specific resistance at 2.88 guests per nm², in fΩ m²", "methods_and_checks": ["Landauer transmission from plane-wave DFT, in r²SCAN, PBEsol and LAK (the meta-GGA of Lebeda, Aschebrock and Kümmel), across one flat, ordered boundary that r²SCAN relaxed from potentials' proposals. The resistance leaves out the perfect crystals' ballistic one. We found no usable measurement of what a known amount of an impurity adds to a boundary's resistance. On elemental metals' clean boundaries this method missed its lab check, as in earlier studies, since real polycrystals resisted up to several times as much. The guests are an ordered array, relaxed from the lowest site that a dilute search found."], "members": [{"member": "Cu", "note": "The clean boundary has 0.373 fΩ m² in r²SCAN. In r²SCAN and PBEsol and LAK this cell or the clean one lacks the second, refined self-consistent run, so their difference is less sure.", "r²SCAN": 0.056, "PBEsol": 0.053, "LAK": 0.057}, {"member": "Mg", "note": "The clean boundary has 0.373 fΩ m² in r²SCAN. In r²SCAN and PBEsol and LAK this cell or the clean one lacks the second, refined self-consistent run, so their difference is less sure.", "r²SCAN": 0.061, "PBEsol": 0.062, "LAK": 0.059}, {"member": "Si", "note": "The clean boundary has 0.373 fΩ m² in r²SCAN. In r²SCAN and PBEsol and LAK this cell or the clean one lacks the second, refined self-consistent run, so their difference is less sure.", "r²SCAN": 0.01, "PBEsol": 0.007, "LAK": 0.011}, {"member": "Ti", "note": "The clean boundary has 0.373 fΩ m² in r²SCAN. In r²SCAN and PBEsol and LAK this cell or the clean one lacks the second, refined self-consistent run, so their difference is less sure.", "r²SCAN": 0.274, "PBEsol": 0.268, "LAK": 0.273}], "agreement": {"margin": 0.011, "all methods": {"on_each_member's_sign": {"agree": 3, "disagree": 0, "too_close_to_tell": 1}, "on_each_pair's_order": {"agree": 5, "disagree": 0, "too_close_to_tell": 1}}, "PBEsol against r²SCAN": {"on_each_member's_sign": {"agree": 3, "disagree": 0, "too_close_to_tell": 1}, "on_each_pair's_order": {"agree": 5, "disagree": 0, "too_close_to_tell": 1}, "mean_difference": -0.00275, "mean_absolute_difference_as_percent_of_the_mean_size": 3.2, "mean_absolute_difference_in_changes_between_members_as_percent_of_their_mean_size": 2.6}, "LAK against r²SCAN": {"on_each_member's_sign": {"agree": 3, "disagree": 0, "too_close_to_tell": 1}, "on_each_pair's_order": {"agree": 5, "disagree": 0, "too_close_to_tell": 1}, "mean_difference": -0.00025, "mean_absolute_difference_as_percent_of_the_mean_size": 1.2, "mean_absolute_difference_in_changes_between_members_as_percent_of_their_mean_size": 1.4}}}, {"quantity": "the added specific resistance at 5.75 guests per nm², in fΩ m²", "methods_and_checks": ["Landauer transmission from plane-wave DFT, in r²SCAN, PBEsol and LAK (the meta-GGA of Lebeda, Aschebrock and Kümmel), across one flat, ordered boundary that r²SCAN relaxed from potentials' proposals. The resistance leaves out the perfect crystals' ballistic one. We found no usable measurement of what a known amount of an impurity adds to a boundary's resistance. On elemental metals' clean boundaries this method missed its lab check, as in earlier studies, since real polycrystals resisted up to several times as much. The guests are an ordered array, relaxed from the lowest site that a dilute search found."], "members": [{"member": "Cu", "note": "The clean boundary has 0.373 fΩ m² in r²SCAN. In r²SCAN and PBEsol and LAK this cell or the clean one lacks the second, refined self-consistent run, so their difference is less sure.", "r²SCAN": 0.088, "PBEsol": 0.083, "LAK": 0.089}, {"member": "Mg", "note": "The clean boundary has 0.373 fΩ m² in r²SCAN. In r²SCAN and PBEsol and LAK this cell or the clean one lacks the second, refined self-consistent run, so their difference is less sure.", "r²SCAN": 0.123, "PBEsol": 0.128, "LAK": 0.122}, {"member": "Si", "note": "The clean boundary has 0.373 fΩ m² in r²SCAN. In r²SCAN and PBEsol and LAK this cell or the clean one lacks the second, refined self-consistent run, so their difference is less sure.", "r²SCAN": 0.011, "PBEsol": 0.003, "LAK": 0.014}, {"member": "Ti", "note": "The clean boundary has 0.373 fΩ m² in r²SCAN. In r²SCAN and PBEsol and LAK this cell or the clean one lacks the second, refined self-consistent run, so their difference is less sure.", "r²SCAN": 0.698, "PBEsol": 0.673, "LAK": 0.703}], "agreement": {"margin": 0.011, "all methods": {"on_each_member's_sign": {"agree": 3, "disagree": 0, "too_close_to_tell": 1}, "on_each_pair's_order": {"agree": 6, "disagree": 0}}, "PBEsol against r²SCAN": {"on_each_member's_sign": {"agree": 3, "disagree": 0, "too_close_to_tell": 1}, "on_each_pair's_order": {"agree": 6, "disagree": 0}, "mean_difference": -0.00825, "mean_absolute_difference_as_percent_of_the_mean_size": 4.7, "mean_absolute_difference_in_changes_between_members_as_percent_of_their_mean_size": 4.4}, "LAK against r²SCAN": {"on_each_member's_sign": {"agree": 3, "disagree": 0, "too_close_to_tell": 1}, "on_each_pair's_order": {"agree": 6, "disagree": 0}, "mean_difference": 0.002, "mean_absolute_difference_as_percent_of_the_mean_size": 1.1, "mean_absolute_difference_in_changes_between_members_as_percent_of_their_mean_size": 1.0}}}]}